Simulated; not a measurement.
{"formula": "RbV2SbO8", "space_group": "C2/m", "property": "spin–orbit splittings at the band edges", "method": {"name": "r²SCAN with spin–orbit coupling", "program": "dft", "known_error": "In our tests on 11 semiconductors with no atom heavier than tellurium, r²SCAN's split-off energies were typically 5% under the measured ones (in Carrier and Wei, arXiv:cond-mat/0403409), while its gaps are usually too narrow, and its spin splittings have had only one test against measurement (Sakano et al., arXiv:1205.3005)."}, "notes": ["The bands, and so the gap, were made self-consistent with spin–orbit coupling, with no atom moved.", "The crystal has an inversion, which with time reversal keeps every level twofold, so no band's spins are split.", "Coordinates of k are in the reciprocal axes of the conventional cell.", "The remaining notes are on the crystal's structure and ground state.", "In a chromate or an alkali metal's vanadate, the gap in r²SCAN can be too wide, as four were by 15 to 23% in our tests."], "structure": {"cell": {"a": 8.816, "b": 5.634, "c": 8.119, "beta": 94.5}, "sites": [["Rb", "2a", 0, 0, 0], ["V", "4i", 0.3728, 0, 0.6957], ["Sb", "2c", 0, 0, 0.5], ["O", "4i", 0.2224, 0, 0.5472], ["O", "4i", 0.3189, 0, 0.8805], ["O", "8j", 0.0177, 0.242, 0.3275]], "relaxed_in": "r²SCAN", "starting_structure": "a guess, made by putting other elements into another crystal's structure, and relaxing or resizing it with learned potentials"}, "values": {"r²SCAN_gap_without_the_coupling_eV": 3.19, "r²SCAN_gap_with_the_coupling_eV": 3.19, "valence_top_at": "zone-boundary point k = (0, 0, 0.5)", "conduction_bottom_at": "near k = (0, 0.58, 0)", "valence_spin_splitting_meV": 0, "valence_spin_splitting_coefficient_α_eV_Å": 0, "conduction_spin_splitting_meV": 0, "conduction_spin_splitting_coefficient_α_eV_Å": 0}, "ground_state": {"method": "r²SCAN", "program": "dft", "energy_above_hull_meV_per_atom": 0, "magnetic_order": "none"}, "notes_on_the_results": {"notes": ["Without the coupling, neither edge is a threefold level that lies clear of the other bands, so no split-off energy is given."]}, "run_times": {"this_property": ["r²SCAN+SOC single point with band energies (12 atoms, 48 k-points, with a search for the band edges over many further k-points): 16 s on 16 vCPUs (Intel Xeon)."]}}